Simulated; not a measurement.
{"formula": "LaMg4Cu", "space_group": "Pmma", "property": "optical response and colour of a metal", "method": {"name": "r²SCAN", "program": "dft", "known_error": "In our tests on 21 metals, its reflectance near 633 nm missed the measured one by 4 percentage points in the median, but by 19 to 28 in copper, TiN and AuAl₂, and in an earlier test by 38 in VN."}, "notes": ["The spectrum is that of independent particles, without local fields or spin–orbit coupling. The free electrons' damping isn't calculated, but taken as 0.1 eV. The transitions between bands are smeared by 0.1 eV, and their lifetimes, which would smooth peaks and dips, are left out.", "A reflectance is a flat surface's at normal incidence, and the colour is that of its mirror reflection in daylight. They and ε are means over polarisations. The film is free-standing and has that mean ε, and the sunlight is AM1.5G. The sphere is far smaller than the wavelength, and a value for a range is a mean over photon energy.", "r²SCAN misplaces the f levels of La, so the transitions from or to them are unreliable.", "The lowest plasmon is taken as the first energy at which ε₁ rises through zero with an ε₂ under 2, or under 5 if that zero is sharp. The strongest peak of energy loss can lie far higher. Over 8 eV ε₁ often grazes zero, so the plasmon can be many eV wide, and another zero could have counted. Its energy hasn't been tested against measurement."], "structure": {"cell": {"a": 8.588, "b": 4.32, "c": 7.583}, "sites": [["La", "2e", 0.25, 0, 0.4023], ["Mg", "2a", 0, 0, 0], ["Mg", "2f", 0.25, 0.5, 0.0484], ["Mg", "4j", 0.0637, 0.5, 0.7027], ["Cu", "2e", 0.25, 0, 0.8031]], "relaxed_in": "r²SCAN", "starting_structure": "a calculated one from the Alexandria database"}, "values": {"unscreened_plasma_energy_of_free_electrons_eV": 3.37, "least_unscreened_plasma_energy_over_polarisations_eV": 2.47, "polarisation_of_plasmon_and_onset": "along b", "lowest_plasmon_eV": 10.96, "interband_onset_eV": null, "reflectance_percent": {"450 nm": 66, "550 nm": 69, "633 nm": 69, "650 nm": 69}, "permittivity_at_633_nm": {"ε1": -13, "ε2": 20}, "interband_ε2": {"0.5 eV": 70, "0.75 eV": 54, "1 eV": 50, "1.25 eV": 36, "1.5 eV": 31, "2 eV": 19, "3 eV": 7.2, "5 eV": 3.6}, "plasmonic_quality_−ε1/ε2_at_633_nm": 0.67, "colour_CIELAB": {"L*": 86, "a*": -1, "b*": 2, "C*": 3}, "sunlight_absorbed_by_an_opaque_piece_percent": 32, "daylight_through_a_10_nm_film_percent": 24, "width_of_hyperbolic_range_eV": 0.0, "absorption_of_a_small_sphere_in_water_um2_per_um3": {"400 to 700 nm": 20, "700 to 1350 nm": 3.9}, "mean_interband_ε2_from_800_to_2500_nm": 47}, "ground_state": {"method": "r²SCAN", "program": "dft", "energy_above_hull_meV_per_atom": 16, "magnetic_order": "none"}, "notes_on_the_results": {"notes": ["The free electrons' plasma energy is 3.37 eV (3.0 along a, 4.4 along b and 2.5 along c). The plasmon is given for light polarised along b, where the crystal conducts best. With the transitions between bands, the lowest plasmon lies at 10.96 eV, where that polarisation's ε₁ rises through zero and ε₂, with the free electrons' part, is 0.29.", "For light polarised along b, the ε₂ of the transitions between bands is already over 1 at 0.3 eV, the lowest energy that is looked at, so no onset is given. A clear window, in which it stays under 1 just above the plasmon, is looked for only where the plasmon lies under 5 eV.", "At 633 nm, depending on the polarisation, it reflects 70% along a, 72% along b and 64% along c, a contrast of 8 points.", "The absorption of a small sphere of it in water has no strong, clear peak between 0.5 and 5 eV, but rises to 147 μm² per μm³ by 5 eV. The sphere's plasmon needs ε₁ near −3.5 and a small ε₂.", "From 0.3 eV, the lowest energy that is looked at, to 1.04 eV, ε₁ is negative for one polarisation and positive for another. But to count as hyperbolic it has to be larger in size than ε₂ in both, and no such range is 0.05 eV wide. Within that stretch it comes nearest at 0.80 eV, where ε is −2.9 + 50i along a, −30 + 60i along b and 20 + 59i along c."]}, "run_times": {"this_property": ["r²SCAN single point with independent-particle optics (12 atoms, 224 k-points, 112-point k-mesh for the optics, 175 bands, k·p interpolation between the k-points): 3.7 min on 4 vCPUs (AMD EPYC)."]}}